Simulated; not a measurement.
{"formula": "LaFe4Al8", "space_group": "I4/mmm", "property": "magnetic ground state among collinear orders", "method": {"name": "r²SCAN", "program": "dft", "known_error": "On metals of V to Ni other than oxides and halides in our tests, it told rightly whether a magnet has a net moment or is an antiferromagnet in 82 of 96, made strong magnets' net moments 14% too large on average, and gave moments to 13 of 22 that have no magnetic order."}, "notes": ["The moments are spins alone, and a site's is that within a sphere whose radius is about 0.4 of its atom's shortest bond.", "A label such as Al1 counts that element's sites, in the structure's order.", "r²SCAN can give a metal moments that are too large, or that the real one lacks, and can choose the wrong order."], "caution": "Some of these results are doubtful; see the notes after them.", "values": {"magnetic_order": "antiferromagnetic", "kind_of_order_is_decided_in_this_method": true, "net_moment_μB_per_formula_unit": 0.0, "site_moments_μB": {"Fe": [2.22, -2.22], "Al1": [0.06, -0.06, 0.0], "Al2": [0.04, -0.04, 0.0]}, "list_of_orders": [{"order": "the ground state's order (spins opposed in none of the Fe–Fe pairs at 2.51 Å and half at 4.44 Å)", "energy_meV_per_magnetic_atom": -7.1}, {"order": "parallel spins", "energy_meV_per_magnetic_atom": 0}, {"order": "spins opposed in none of the Fe–Fe pairs at 2.51 Å and all at 4.44 Å", "energy_meV_per_magnetic_atom": 8.9}, {"order": "spins opposed in half of the Fe–Fe pairs at 2.51 Å and 3/4 at 4.44 Å", "energy_meV_per_magnetic_atom": 93}, {"order": "spins opposed in all of the Fe–Fe pairs at 2.51 Å and all at 4.44 Å", "energy_meV_per_magnetic_atom": 220}]}, "structure": {"cell": {"a": 8.9, "c": 5.014}, "sites": [["La", "2a", 0, 0, 0], ["Fe", "8f", 0.25, 0.25, 0.25], ["Al", "8i", 0.3468, 0, 0], ["Al", "8j", 0.2712, 0.5, 0]], "relaxed_in": "r²SCAN", "starting_structure": "a calculated one from the Materials Project"}, "ground_state": {"method": "r²SCAN", "program": "dft", "energy_above_hull_meV_per_atom": 0}, "notes_on_the_results": {"notes": ["By their coarse meshes of k-points, the list's energies can be several meV off.", "Spins are parallel out to 2.51 Å, and opposed in half of the Fe–Fe pairs at 4.45 Å and in none at 5.01 Å. The spins form alternating (100) layers, 4.5 Å apart.", "This is the lowest state found from 17 collinear starts. The list's distances and energies, per Fe, are from rougher runs with fewer k-points, on the structure relaxed from parallel spins. With the two compared states relaxed and with the full k-points, this state lies 6.4 meV per Fe below parallel spins. The list leaves out further states, from +95 up."]}}